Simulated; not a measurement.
{"formula": "SrMg3(CO3)4", "space_group": "R32", "property": "Pockels effect", "method": {"name": "r²SCAN perturbation theory for χ⁽²⁾, the Raman tensors, the Born charges and the vibrations at Γ, in a clamped cell at 0 K and at low optical frequency", "program": "The DFT code, with our own scripts for combining those by Veithen, Gonze and Ghosez's formula", "known_error": "In our tests on ten bulk crystals with gaps over 1.5 eV in r²SCAN, a main entry was typically 16% from the measured one and 0.6 to 1.3 times it, but three or four times off against films of AlN and GaN, and other entries were rougher."}, "notes": ["r is in Voigt's notation, with x along a and z along c. Symmetry gives the entries that aren't listed, and all change sign in the inverted crystal.", "Each largest value is over all polarisations of the light and directions of the field. The field's sense, which isn't given, is the one that makes r positive, and its parts' signs follow that.", "A field E changes the refractive index n by −n³rE/2.", "A direction in square brackets is a lattice vector's.", "The remaining notes are on the crystal's structure and ground state.", "The gap in r²SCAN is typically 20 to 30% too narrow, by our tests."], "structure": {"cell": {"a": 9.576, "c": 7.902}, "sites": [["Sr", "3a", 0, 0, 0], ["Mg", "9d", 0.5466, 0, 0], ["C", "3b", 0, 0, 0.5], ["C", "9e", 0.4517, 0, 0.5], ["O", "9e", 0.5874, 0, 0.5], ["O", "9e", 0.8654, 0, 0.5], ["O", "18f", 0.0124, 0.2131, 0.1899]], "relaxed_in": "r²SCAN", "starting_structure": "a calculated one from the Alexandria database"}, "values": {"largest_r_pm_per_V": 1.78, "largest_n3r_pm_per_V": 7.81, "largest_n3r_over_the_permittivity_along_the_field_pm_per_V": 1.0, "of_the_largest_r": {"light_polarised": "at θ = 60° from z and φ = −30° from x", "field": "along [110]", "electrons_part_pm_per_V": 0.54, "ions_part_pm_per_V": 1.25, "clamped_permittivity_along_the_field": 7.79, "vibrations_that_give_most": [{"frequency_cm-1": 88, "part_pm_per_V": 0.72, "kinetic_energy": "50% on Sr and 40% on O"}, {"frequency_cm-1": 230, "part_pm_per_V": 0.33, "kinetic_energy": "79% on O and 17% on Mg"}, {"frequency_cm-1": 237, "part_pm_per_V": 0.29, "kinetic_energy": "65% on O and 22% on Mg"}]}, "r_pm_per_V": {"r11": -1.19, "r41": 1.03}, "electrons_parts_pm_per_V": {"r11": -0.71, "r41": 0.0}, "ions_parts_pm_per_V": {"r11": -0.48, "r41": 1.03}, "refractive_indices_for_light_polarised": {"across c": 1.675, "along c": 1.513}}, "ground_state": {"method": "r²SCAN", "program": "dft", "energy_above_hull_meV_per_atom": 13, "magnetic_order": "none"}, "notes_on_the_results": {"notes": ["The electrons' response keeps r²SCAN's own gap, which is about 5.7 eV on its k-mesh, though a mesh can miss the band edges. The cell is clamped, as above its acoustic resonances, so the part that a piezoelectric strain adds is left out.", "The product n³r is largest for about the same light and field as r.", "The ratio of n³r to the clamped permittivity along the field is largest for about the same light and field as r."]}, "run_times": {"this_property": ["r²SCAN DFPT Raman tensors and χ⁽²⁾ with their ground state (20 atoms, 3×3×3 k-mesh, further k-points of its own for the field's response): 28 s on 16 vCPUs (AMD EPYC).", "r²SCAN DFPT Γ-point phonons, permittivity and Born charges with their ground state (20 atoms, 54 k-points, further k-points of its own for the field's response): 36 s on 16 vCPUs (AMD EPYC).", "Together these used 17 vCPU-minutes."]}}